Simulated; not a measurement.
{"material": "amorphous Si₀.₉Nd₀.₁O₁.₉₅ on GaN", "family": "amorphous insulators on GaN and silicon carbide", "design": {"channel": "GaN", "host": "Si", "guest": "Nd", "share": 0.1, "nitrogen": 0}, "what": "one cell of amorphous Si₀.₉Nd₀.₁O₁.₉₅", "formula": "Nd4O76Si35", "method": "Quenched from the melt with the learned potential PET-MAD, which also gave the vibrations, and relaxed with its cell in r²SCAN (our DFT code). The gap with vibrations is from one snapshot, so its difference from the gap at rest is noisy. A gap is at Γ. It passes over one filled level for every 20 anions, and up to as many empty ones that are spread over fewer than ten atoms. The optical permittivity is from r²SCAN in VASP.", "check_against_measurements": {"summary": "Barriers for holes were compared with 18 photoemission values from three groups, mostly of simple oxides on GaN. A change of insulator within one group's values was 0.63 eV off, against 1.03 eV for predicting no change, but among the metal oxides alone it was hardly better than predicting no change. Barriers for electrons failed the same check (1.6 eV off, no better than no change), and oxynitrides, the interface's own dipole and the other properties are unchecked.", "properties": {"barrier for holes": {"bar": "missed, with an error in a change of 0.63 eV, where 0.5 was allowed and predicting no change gives 1.03", "least_change_taken_as_resolved": "0.65 eV"}}, "failed": {"barrier for electrons": "an error in a change of 1.63 eV, against a bar of 0.50 and 1.60 for predicting no change"}}, "known_limit": "Against 12 measured cases on GaN and SiC, ten of this method's conduction edges were within about 0.8 eV, as often high as low. MgO's was about 3 eV too low, and that of an oxide of Al and Ti 1.5 eV too high. So a change in the barrier for electrons between insulators was no better than predicting none. Where our DFT code holds a lanthanide's 4f shell in the core, it uses pslibrary's PAW files with an added f projector. That projector was set by agreement with VASP, so a repeat in VASP isn't wholly independent.", "caveats": ["The learned potential treated Nd as La. DFT has Nd with its 4f shell in the core, so the edges leave out any 4f levels.", "By our own rule, a cell is partly crystallised if its cations' strongest Bragg peak is over half a perfect crystal's. Glassy ones have 0.15 to 0.4 of it, and some lie between.", "The hybrid's gaps of these glasses can miss those of real films by about 2 eV either way. Silica's is 9.9 eV against a measured 8.9 (Afanas'ev and Stesmans, 2000), and MgO's barriers on GaN are 2.3 eV for holes and 0.1 for electrons, against a measured 1.2 and 2.8 (Supardan and colleagues, 2019)."], "quench_ps": 13.8, "partly_crystallised": false, "density_g_cm3": 2.706, "optical_permittivity_zz": 2.309, "gap_ev": {"r2scan": 4.837, "hse06": 5.875, "dielectric_dependent_pbe0": 8.42, "dielectric_dependent_pbe0_with_vibrations": 8.645}, "cations": {"Nd": {"anions_around": 5.75, "median_bond_angstrom": 2.388}, "Si": {"anions_around": 4.0, "median_bond_angstrom": 1.621}}, "largest_force_left_ev_angstrom": 0.05, "structure_from_learned_potential": {"lattice_angstrom": [[12.003, 0.0, 0.0], [0.0, 12.003, 0.0], [0.0, 0.0, 12.003]], "sites_fractional": [["Si", 0.9036, 0.3908, 0.6747], ["O", 0.2164, 0.1025, 0.6094], ["O", 0.81, 0.4579, 0.5943], ["O", 0.1977, 0.3192, 0.5699], ["O", 0.6891, 0.633, 0.3005], ["O", 0.9724, 0.06, 0.9949], ["Si", 0.0603, 0.8306, 0.1452], ["Nd", 0.6511, 0.0138, 0.2577], ["O", 0.837, 0.3167, 0.7648], ["Si", 0.0302, 0.891, 0.5668], ["O", 0.461, 0.636, 0.6771], ["O", 0.6401, 0.4286, 0.2013], ["Si", 0.0747, 0.1236, 0.9288], ["Si", 0.336, 0.5968, 0.716], ["O", 0.6662, 0.3018, 0.5364], ["O", 0.6135, 0.3051, 0.9004], ["O", 0.7876, 0.6889, 0.8832], ["Si", 0.3367, 0.2167, 0.3041], ["O", 0.7225, 0.9946, 0.6238], ["O", 0.2813, 0.9498, 0.3493], ["Si", 0.4939, 0.7819, 0.0651], ["Si", 0.7924, 0.6043, 0.9879], ["O", 0.3462, 0.4493, 0.4622], ["O", 0.5503, 0.7186, 0.1705], ["Si", 0.7032, 0.3084, 0.2018], ["Si", 0.4174, 0.5853, 0.9551], ["O", 0.128, 0.553, 0.1021], ["O", 0.9618, 0.9198, 0.1502], ["O", 0.9169, 0.5573, 0.0141], ["O", 0.4093, 0.3302, 0.2905], ["O", 0.5787, 0.8988, 0.4888], ["O", 0.0498, 0.3228, 0.1742], ["O", 0.1452, 0.1913, 0.0236], ["O", 0.9575, 0.3556, 0.3759], ["Si", 0.1944, 0.1939, 0.5191], ["Si", 0.5886, 0.5931, 0.6872], ["O", 0.4717, 0.9119, 0.2689], ["O", 0.2217, 0.7727, 0.4568], ["O", 0.076, 0.9365, 0.4458], ["Si", 0.2822, 0.8949, 0.0343], ["Si", 0.2496, 0.5035, 0.1278], ["O", 0.7096, 0.4541, 0.3991], ["Si", 0.7082, 0.2097, 0.446], ["O", 0.0042, 0.2183, 0.8577], ["O", 0.3624, 0.8547, 0.5933], ["O", 0.2452, 0.6829, 0.6662], ["Si", 0.6601, 0.9482, 0.9579], ["Nd", 0.9819, 0.5868, 0.534], ["O", 0.801, 0.2097, 0.9481], ["O", 0.7877, 0.9382, 0.0005], ["Nd", 0.4518, 0.7963, 0.4257], ["Si", 0.6838, 0.7243, 0.2001], ["Si", 0.8738, 0.2051, 0.8344], ["Si", 0.7347, 0.7777, 0.7965], ["O", 0.961, 0.3034, 0.5892], ["Si", 0.6111, 0.4402, 0.9002], ["O", 0.6359, 0.0975, 0.4616], ["O", 0.2877, 0.5114, 0.2586], ["Si", 0.5998, 0.0088, 0.5682], ["Si", 0.2437, 0.7954, 0.5929], ["Si", 0.8826, 0.0037, 0.0787], ["O", 0.4988, 0.6942, 0.9606], ["Si", 0.1711, 0.8741, 0.3762], ["O", 0.3269, 0.9187, 0.9133], ["O", 0.8414, 0.1865, 0.4509], ["O", 0.8344, 0.3302, 0.1924], ["O", 0.3408, 0.5754, 0.0634], ["O", 0.6232, 0.0798, 0.9465], ["O", 0.1265, 0.8224, 0.2631], ["O", 0.6691, 0.7003, 0.7042], ["O", 0.8423, 0.0877, 0.7748], ["O", 0.2463, 0.3758, 0.0867], ["O", 0.2288, 0.2128, 0.2254], ["O", 0.2998, 0.9941, 0.1295], ["O", 0.8067, 0.0708, 0.166], ["O", 0.3646, 0.801, 0.0924], ["Si", 0.6311, 0.5126, 0.3062], ["O", 0.1529, 0.8516, 0.049], ["O", 0.6104, 0.4951, 0.7766], ["Si", 0.3839, 0.4552, 0.3352], ["O", 0.2956, 0.1954, 0.428], ["O", 0.648, 0.233, 0.1043], ["O", 0.8327, 0.8558, 0.7467], ["O", 0.5698, 0.8953, 0.047], ["O", 0.9474, 0.9837, 0.6167], ["O", 0.6077, 0.5291, 0.5688], ["O", 0.5023, 0.0452, 0.6469], ["O", 0.7189, 0.8426, 0.2459], ["O", 0.9544, 0.5137, 0.2278], ["O", 0.4937, 0.4748, 0.9547], ["O", 0.0734, 0.182, 0.452], ["O", 0.3033, 0.4771, 0.6681], ["O", 0.4992, 0.5292, 0.3352], ["Si", 0.6945, 0.434, 0.5306], ["Si", 0.1653, 0.2736, 0.124], ["O", 0.9767, 0.7698, 0.5523], ["O", 0.1459, 0.8752, 0.6422], ["O", 0.4175, 0.1138, 0.2683], ["O", 0.1556, 0.0562, 0.8519], ["Si", 0.9496, 0.3783, 0.2423], ["O", 0.7156, 0.4948, 0.9658], ["Si", 0.6701, 0.2051, 0.9728], ["Si", 0.9989, 0.5836, 0.1187], ["Si", 0.3642, 0.9897, 0.2467], ["Nd", 0.3139, 0.0139, 0.7423], ["O", 0.1484, 0.5251, 0.5078], ["O", 0.3357, 0.5938, 0.8492], ["O", 0.6764, 0.2376, 0.3157], ["O", 0.7505, 0.6743, 0.0948], ["Si", 0.8356, 0.9812, 0.6922], ["O", 0.6473, 0.8678, 0.85], ["O", 0.9829, 0.4924, 0.7011], ["Si", 0.243, 0.4428, 0.5511], ["Si", 0.9605, 0.2521, 0.466], ["O", 0.9936, 0.7146, 0.1366]]}, "structure_after_r2scan": {"lattice_angstrom": [[11.488, -0.279, -0.085], [-0.279, 12.262, 0.016], [-0.085, 0.016, 12.101]], "sites_fractional": [["Si", 0.9046, 0.3857, 0.6769], ["O", 0.2164, 0.1179, 0.6322], ["O", 0.8171, 0.4642, 0.5982], ["O", 0.2102, 0.3184, 0.5437], ["O", 0.7007, 0.6115, 0.2646], ["O", 0.9845, 0.0619, 0.0112], ["Si", 0.0522, 0.8275, 0.1454], ["Nd", 0.6921, 0.0031, 0.3041], ["O", 0.8338, 0.2976, 0.7529], ["Si", 0.0634, 0.9049, 0.5762], ["O", 0.4545, 0.6123, 0.6975], ["O", 0.619, 0.4072, 0.2051], ["Si", 0.0833, 0.125, 0.9354], ["Si", 0.3176, 0.5919, 0.7211], ["O", 0.656, 0.314, 0.5344], ["O", 0.6087, 0.3141, 0.9078], ["O", 0.7844, 0.6975, 0.8769], ["Si", 0.3231, 0.2157, 0.3166], ["O", 0.74, 0.9939, 0.6103], ["O", 0.31, 0.9375, 0.3383], ["Si", 0.4888, 0.7809, 0.061], ["Si", 0.7855, 0.6234, 0.9872], ["O", 0.3383, 0.4876, 0.4726], ["O", 0.5431, 0.7264, 0.1735], ["Si", 0.6842, 0.2925, 0.2022], ["Si", 0.4057, 0.5871, 0.9479], ["O", 0.1277, 0.5432, 0.0911], ["O", 0.934, 0.8857, 0.1204], ["O", 0.9139, 0.5819, 0.016], ["O", 0.3888, 0.3357, 0.3266], ["O", 0.598, 0.9071, 0.4689], ["O", 0.0386, 0.3181, 0.1499], ["O", 0.1663, 0.1938, 0.0233], ["O", 0.9692, 0.3371, 0.3602], ["Si", 0.1926, 0.1876, 0.5265], ["Si", 0.5898, 0.5881, 0.6882], ["O", 0.504, 0.9458, 0.251], ["O", 0.2143, 0.7746, 0.4421], ["O", 0.1039, 0.9542, 0.4558], ["Si", 0.281, 0.8934, 0.0335], ["Si", 0.2513, 0.5009, 0.1306], ["O", 0.7133, 0.4593, 0.3975], ["Si", 0.6911, 0.2175, 0.4517], ["O", 0.0089, 0.2146, 0.8648], ["O", 0.4024, 0.7982, 0.5542], ["O", 0.2353, 0.6786, 0.6538], ["Si", 0.6457, 0.9568, 0.9456], ["Nd", 0.0024, 0.6073, 0.603], ["O", 0.7948, 0.2061, 0.9434], ["O", 0.7779, 0.9626, 0.9887], ["Nd", 0.473, 0.8001, 0.3801], ["Si", 0.6849, 0.7237, 0.1979], ["Si", 0.8735, 0.1985, 0.8336], ["Si", 0.7289, 0.7847, 0.7926], ["O", 0.9647, 0.3178, 0.5808], ["Si", 0.6071, 0.4464, 0.8965], ["O", 0.6182, 0.1069, 0.4792], ["O", 0.28, 0.5145, 0.2625], ["Si", 0.6037, 0.9996, 0.5674], ["Si", 0.2675, 0.7829, 0.5715], ["Si", 0.881, 0.9992, 0.0774], ["O", 0.4949, 0.6941, 0.9591], ["Si", 0.1804, 0.8854, 0.3727], ["O", 0.329, 0.9109, 0.9129], ["O", 0.8288, 0.1923, 0.4549], ["O", 0.8206, 0.3178, 0.1914], ["O", 0.3507, 0.5705, 0.0676], ["O", 0.6022, 0.0836, 0.9295], ["O", 0.11, 0.8684, 0.2612], ["O", 0.6638, 0.7038, 0.7005], ["O", 0.8462, 0.0795, 0.7787], ["O", 0.2572, 0.3744, 0.0986], ["O", 0.2077, 0.2189, 0.2399], ["O", 0.3094, 0.9948, 0.1218], ["O", 0.8233, 0.0581, 0.1794], ["O", 0.3565, 0.798, 0.0951], ["Si", 0.631, 0.5018, 0.2978], ["O", 0.1454, 0.85, 0.0482], ["O", 0.6319, 0.4933, 0.7723], ["Si", 0.374, 0.4643, 0.3479], ["O", 0.2881, 0.1623, 0.4324], ["O", 0.635, 0.218, 0.1005], ["O", 0.8373, 0.8576, 0.7438], ["O", 0.5625, 0.8933, 0.0346], ["O", 0.9776, 0.9882, 0.6333], ["O", 0.6087, 0.5338, 0.5673], ["O", 0.5031, 0.0119, 0.6525], ["O", 0.7153, 0.8251, 0.2751], ["O", 0.9487, 0.4985, 0.2178], ["O", 0.4759, 0.4796, 0.9219], ["O", 0.062, 0.1715, 0.4678], ["O", 0.2689, 0.4756, 0.6766], ["O", 0.5001, 0.5312, 0.3338], ["Si", 0.6966, 0.443, 0.5284], ["Si", 0.1656, 0.2736, 0.1255], ["O", 0.0038, 0.7857, 0.5699], ["O", 0.1986, 0.8834, 0.6328], ["O", 0.4106, 0.1322, 0.2619], ["O", 0.1606, 0.0549, 0.86], ["Si", 0.9459, 0.3668, 0.232], ["O", 0.7, 0.5136, 0.9765], ["Si", 0.6578, 0.2047, 0.9683], ["Si", 0.0004, 0.5805, 0.1231], ["Si", 0.3822, 0.0044, 0.2362], ["Nd", 0.3143, 0.0136, 0.7521], ["O", 0.1182, 0.5126, 0.5091], ["O", 0.3058, 0.6035, 0.8536], ["O", 0.6589, 0.2279, 0.3189], ["O", 0.7465, 0.7074, 0.0813], ["Si", 0.8503, 0.9805, 0.6915], ["O", 0.6411, 0.8741, 0.8393], ["O", 0.9839, 0.4778, 0.735], ["Si", 0.2274, 0.447, 0.5493], ["Si", 0.959, 0.2545, 0.4648], ["O", 0.0162, 0.7015, 0.1708]]}, "run_times": ["r²SCAN and HSE06 on the channel's crystal in our DFT code (4 atoms): 11 s on 16 vCPUs (Intel Xeon).", "melt, quench and vibrations of the glass with PET-MAD, 6 runs (115 atoms): 2,037 to 2,309 s each on 4 vCPUs (AMD EPYC).", "r²SCAN relaxation of the glass in our DFT code, 6 runs (115 atoms): 289 to 580 s each on 16 vCPUs (Intel Xeon).", "levels of the glass in our DFT code, once with HSE06 and twice with dielectric-dependent PBE0, 6 runs (115 atoms): 316 to 948 s each on 16 vCPUs (Intel Xeon).", "melt and quench of the insulator on the channel with PET-MAD, 10 runs (295 atoms): 845 to 1,666 s each on 16 vCPUs (AMD EPYC, Intel Xeon).", "r²SCAN relaxation of the stack in our DFT code, 10 runs (385 atoms): 523 to 1,460 s each on 16 vCPUs (Intel Xeon)."]}